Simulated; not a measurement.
{"formula": "UAl3", "space_group": "Pm-3m", "property": "relaxed structure and ground state", "method": {"name": "LDA", "program": "dft", "in_general": "The crystal is relaxed with density functional theory in a plane-wave PAW code, using LDA, the local density approximation, with spin. DFT starts from a learned potential's guess (PET-MAD or PET-OMat) where that lies near the starting structure, and from the starting structure too where the guess goes far. A few collinear magnetic orders are tried wherever a moment survives, and the relaxation keeps the starting symmetry unless such an order lowers it. All this is at 0 K, for perfectly ordered crystals, without zero-point energy, spin–orbit coupling, a Hubbard U or long-range dispersion forces.", "caveats": ["The moments on uranium are the spins alone, without the orbital moment, which opposes the spin and is usually as large or larger. The real moments on uranium, and their order, may be quite different, and in many such metals they vanish.", "Spin–orbit coupling, which is left out, splits the 5f bands of uranium, and DFT can miss strong correlation in them, so the real states at the Fermi level may be quite different.", "Its PAW files were made for PBE, and in tests two programs' LDA formation energies typically differed by 0.01 eV per atom, and by 0.02 in oxides."]}, "notes": ["The moments on uranium are the spins alone, without the orbital moment, which opposes the spin and is usually as large or larger. The real moments on uranium, and their order, may be quite different, and in many such metals they vanish.", "Uranium has no stable isotope, so this crystal is radioactive."], "structure": {"cell": {"a": 4.184}, "sites": [["U", "1a", 0, 0, 0], ["Al", "3c", 0, 0.5, 0.5]], "relaxed_in": "LDA", "starting_structure": "a calculated one from the Materials Project", "before_relaxation": {"space_group": "Pm-3m", "cell": {"a": 4.28}, "sites": [["U", "1a", 0, 0, 0], ["Al", "3c", 0, 0.5, 0.5]]}}, "values": {"volume_Å3_per_atom": 18.31, "density_g_per_cm3": 7.23, "formation_energy_eV_per_atom": -0.016, "band_gap_eV": 0.0, "magnetic_order": "antiferromagnetic", "net_spin_moment_μB_per_formula_unit": 0.0, "largest_atomic_spin_moment_μB": 1.66}, "notes_on_the_results": {"notes": ["Relaxed UAl₃: space group Pm-3m, 4 atoms in the primitive cell, 18.31 Å³ per atom, 7.23 g/cm³", "Neighbours: U has 12 Al at 2.96 Å [cuboctahedron]. Al has 4 U at 2.96 Å and 8 Al at 2.96 Å [cuboctahedron].", "Formation energy: −0.016 eV per atom, from α-U (space group Cmcm) and fcc Al (space group Fm-3m).", "Magnetism: antiferromagnetic, with no net moment. Spins are opposed in all of the U–U pairs at 4.18 Å and in none at 5.92 Å. The spins form alternating (111) layers, 2.4 Å apart. The moments within atomic spheres, whose radii are about 0.4 of each atom's shortest bond and so grow with it, are U ±1.66 μB.", "This is the lowest state found from five collinear starts. On the structure relaxed from parallel spins, rougher runs with fewer k-points give the states these energies in meV per U, by the share of U–U pairs that are opposed: this order (all at 4.18 Å), −27; parallel, 0; 1/3 at 4.18 Å, +15.1; 2/3 at 4.18 Å, +27. With the full k-points, and relaxed only where that promised a gain, this state lies 13.9 meV per U below parallel spins. Relaxing this order promised next to no gain, so its structure is the one to which the parallel start relaxed. The list leaves out the state without moments, which lies at +55.", "Band gap (LDA): none, so it is a metal. The density of states at the Fermi level, averaged over about 0.1 eV, is 2.39 per eV per atom. Spin–orbit coupling, which is left out, splits the 5f bands of uranium, and DFT can miss strong correlation in them, so the real states at the Fermi level may be quite different."]}, "run_times": {"this_calculation": ["LDA single point, 8 runs: from 2 s (4 atoms, 500 k-points, light settings) to 15 s (8 atoms, 9×9×9 k-mesh, spin-polarised) on 4 vCPUs, summing to 55 s.", "LDA single point (8 atoms, 9×9×9 k-mesh, spin-polarised): 14 s on 16 vCPUs (Intel Xeon).", "LDA relaxation, 2 runs (4 atoms, spin-polarised, 4 steps): 14 s (500 k-points) and 41 s (2,916 k-points) on 4 vCPUs (Intel Xeon).", "LDA single point with band energies (8 atoms, 9×9×9 k-mesh, bands at 68 k-points, spin-polarised): 31 s on 4 vCPUs (Intel Xeon).", "Together these used 13 vCPU-minutes."]}}